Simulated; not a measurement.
{"formula": "C14H10N6S4Zn", "space_group": "P2_12_12", "property": "point defect", "of": {"defect": "N vacancy", "site": ["N", "4c", 0.1107, 0.0511, 0.4029]}, "method": {"name": "r²SCAN+rVV10 supercell at one k-point, searched from several starting structures in PBEsol, corrected for its size, and set against HSE06's band edges", "program": "VASP 6.6.1, with our DFT code for the band edges and the permittivity, and pydefect 0.10.1 for the correction", "known_error": "Seven anion vacancies' levels were 0.6 eV from measured ones on average; formation energies were 0.5 eV off for Schottky and Frenkel pairs, nearly all in halides, and a like calculation of neutral oxygen vacancies was 0.8 eV off."}, "caution": "Some of these results are doubtful; see the notes after them.", "values": {"host_band_gap_eV": 2.63, "stable_charges": [1, 0], "further_charges_may_be_stable": true, "transition_levels": [{"charges": "+1/0", "above_valence_band_eV": 1.1, "below_conduction_band_eV": 1.53, "kind": "electron localised at the defect"}], "formation_energy_with_fermi_level_at_valence_band_top_eV": {"+1": 1.13, "0": 2.23}, "formation_energy_with_fermi_level_in_mid_gap_eV": 2.23, "growth_for_these_energies": {"chemical_potentials_from_elements_at_0_K_eV": {"N": -0.09}, "in_equilibrium_with": ["the phases into which the crystal would decompose, in its place", "elemental C", "solid C₃H₆N₆", "solid (NH₄)₂S₅ from the Materials Project", "solid (NH₄)₂S from OQMD"]}, "unpaired_electrons": {"+1": 0, "0": 1}, "capture_of_a_carrier": {"charge_before": 0, "captures": "hole", "zero_phonon_line_eV": 1.1, "relaxation_energy_eV": 0.53, "mean_phonon_energy_meV": 79, "huang_rhys_factor": null, "classical_barrier_to_nonradiative_capture_eV": 0.16, "emission_peak_if_radiative_eV": 0.57, "emission_width_at_300_K_eV": 0.5}}, "structure": {"cell": {"a": 12.85, "b": 12.652, "c": 5.391}, "sites": [["Zn", "2a", 0, 0, 0.1842], ["C", "4c", 0.0343, 0.3807, 0.132], ["C", "4c", 0.0365, 0.4551, 0.9413], ["C", "4c", 0.0817, 0.8233, 0.8363], ["C", "4c", 0.1022, 0.2967, 0.1247], ["C", "4c", 0.109, 0.4448, 0.7505], ["C", "4c", 0.17, 0.0547, 0.5684], ["C", "4c", 0.1766, 0.3604, 0.7536], ["N", "4c", 0.047, 0.8834, 0.9802], ["N", "4c", 0.1107, 0.0511, 0.4029], ["N", "4c", 0.1705, 0.2893, 0.9375], ["H", "4c", 0.0225, 0.6151, 0.2801], ["H", "4c", 0.1033, 0.2334, 0.2596], ["H", "4c", 0.1153, 0.5029, 0.6039], ["H", "4c", 0.217, 0.2228, 0.9279], ["H", "4c", 0.2362, 0.3465, 0.6144], ["S", "4c", 0.1294, 0.7381, 0.6433], ["S", "4c", 0.2468, 0.5581, 0.206]], "relaxed_in": "r²SCAN+rVV10", "starting_structure": "a measured one from the Crystallography Open Database"}, "ground_state": {"method": "r²SCAN+rVV10", "program": "our DFT code", "energy_above_hull_meV_per_atom": 227, "magnetic_order": "none"}, "notes_on_the_results": {"notes": ["Charges from +3 to −1 were calculated, in a supercell of 140 atoms whose images lie 10.8 Å apart. There, at one mean-value k-point, away from Γ, VASP relaxed ten defect structures with PBEsol, and then, with r²SCAN+rVV10, the best at each charge that the defect held. A relaxation stops, often at its first step in the second functional, once it is predicted to gain under 4 meV more in the first or 8 meV in the second, and that gain is counted. One that runs out of steps may have up to 50 meV left. The size correction (after Kumagai and Oba) uses a static permittivity of 5.1 to 5.4 by axis. Of two sites it is on the one that is lowest at a charge of +1, by 0.02 eV in PBEsol. Its other charges were started only there, and on another site its levels may differ.", "Aligned by the mean electrostatic potential, HSE06's valence-band top lies 0.40 eV below r²SCAN+rVV10's, and its conduction-band bottom 0.36 eV above r²SCAN+rVV10's, whose gap is 1.86 eV with the supercell's settings. Unless it is said below, a deep level stays put while those edges move, so its depth changes by that edge's shift.", "At the level (+1/0) the electron is localised on and around one C (one with 1 S and 1 Zn neighbours). Its energy is taken from the orbital that it fills, in the distorted cell with that orbital empty, since r²SCAN would spread it out, and moves with the conduction-band bottom from r²SCAN to HSE06. It isn't known whether the defect can turn negative, since no starting structure put a second electron into the first one's distortion.", "At a charge of +1, one S atom nearby moves 1.4 Å towards the site, and then has 1 C at 1.51 Å. At a charge of 0 the defect has the localised electron. 55% of its orbital is on one C, with 32% on one S and 6% on one Zn nearby. The C's bond to S, of 1.51 Å, lengthens by 0.05 Å, and its bond to Zn, of 2.03 Å, shortens by 0.05 Å. The C moves 0.26 Å relative to those neighbours.", "By these energies the crystal can't form from H₂ and N₂ at 1000 K and 1 bar (−0.71 eV for H and −1.03 eV for N), so, of the growths that its competing phases allow, the one that needs the least of those gases is taken, whether or not it is the best. These energies put the crystal 227 meV per atom above its competing phases of other formulas, so it is taken as level with them, which narrows the chemical potentials' range or fixes them.", "At a charge of 0 the defect can capture a hole from the valence-band top, which frees 1.10 eV. The atoms then move, by 7.1 amu^½ Å in mass-weighted distance, and give 0.53 eV to phonons, so the emission peaks at 0.57 eV. Of that relaxation, 0.18 eV is the correction for the cell's size, mostly for the ions' polarisation beyond it. The motion and its forces are only those within the cell. By the forces that set off that motion, the phonons' mean energy is 79 meV, and so the Huang–Rhys factor is 6.7. That makes the band 0.48 eV wide at half its height in the cold, and 0.50 eV at 300 K. The two states' parabolas cross 0.16 eV up, which is the classical barrier to capture without light. Any error in HSE06's gap passes into these energies. Stiff modes rule the phonons' mean energy, and far softer ones the atoms' motion, so that Huang–Rhys factor can't be trusted. The hole is taken from its band's edge, though by this method it first traps itself in this crystal, by 0.24 eV, which would lower the zero-phonon line by as much. In our tests in GaN, this method's emission peaks were 0.15 to 0.9 eV too low.", "It didn't settle on every site, so a lower one may have been missed.", "A separate search, for the crystal's doping limits, found this defect lower, with a formation energy at the valence-band top of 3.20 eV at a charge of −1, though perhaps on another site. So a stable charge or a level may be missing or wrong here. By this method an electron also traps itself in the perfect crystal, by perhaps 0.39 eV, so no more than the rest of its depth binds it to the defect.", "No growth is in equilibrium with so unstable a crystal. Its own atoms' chemical potentials are on average 0.23 eV higher than those that are used, and one element's may be many times that, which would shift the formation energies, but not the levels.", "Only the nearest neighbours are listed, so longer bonds may be left out. HSE06 often makes so wide a gap too narrow, by a few tenths of an eV or, in the widest, by over 2 eV, so levels may lie further from one edge or both than is given, and one just inside the true gap may be missed. The edges' error also passes into the formation energies of charged states, and of those with a shallow or localised carrier.", "The remaining notes are on the crystal's structure and ground state.", "In our tests on crystals of molecules, so narrow a gap in r²SCAN+rVV10 was typically 25 to 40% narrower than HSE06's, which may itself be too narrow."]}, "run_times": {"this_property": ["Our DFT code, r²SCAN single point, 2 runs (70 atoms): 8 s (12 k-points) and 15 s (40 k-points) on 16 vCPUs (AMD EPYC).", "Our DFT code, r²SCAN single point with band energies, 3 runs (70 atoms): from 13 s (12 k-points, bands at 17 k-points) to 38 s (12 k-points, bands at 52 k-points) on 16 vCPUs (AMD EPYC), summing to 68 s.", "Our DFT code, HSE06 single point with band energies (70 atoms, 8 k-points, bands at 1 k-point): 3.1 min on 32 vCPUs (Intel Xeon).", "Our DFT code, r²SCAN DFPT Γ-point phonons, permittivity and Born charges with their ground state (70 atoms, 24 k-points, further k-points of its own for the field's response): 5.0 min on 16 vCPUs (AMD EPYC).", "pydefect, finite-size charge corrections, 15 runs: 2 to 9 s each on 4 vCPUs (AMD EPYC), summing to 47 s.", "Its runs, timed or not, include those on the perfect crystal, and any on an element, but not those behind its hull of competing phases."]}}